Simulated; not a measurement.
{"material": "amorphous Ba₀.₈Zr₀.₂O₁.₂ on InGaAs₂", "family": "amorphous insulators on silicon, germanium and other cubic channels", "design": {"channel": "InGaAs2", "host": "Ba", "guest": "Zr", "share": 0.2, "nitrogen": 0}, "what": "one cell of amorphous Ba₀.₈Zr₀.₂O₁.₂", "formula": "Ba32Zr8O48", "method": "Quenched from the melt with the learned potential PET-MAD, which also gave the vibrations, and relaxed with its cell in r²SCAN (our DFT code). The gap with vibrations is from one snapshot, so its difference from the gap at rest is noisy. A gap is at Γ. It passes over one filled level for every 20 anions, and up to as many empty ones that are spread over fewer than ten atoms. Our DFT code is version 0.2.0, and VASP is version 6.6.1, in our patched build r10. PET-MAD gives forces in two ways, as the gradient of its energy and by a quicker direct prediction, which needn't agree with it. This cell was quenched with the gradient, and the glasses in the method's own check against measurements with the direct forces. The optical permittivity is from r²SCAN in VASP.", "check_against_measurements": {"summary": "This method failed its check, against internal photoemission from one group on 12 channels and photoemission from seven groups on silicon. Between channels, a change in the insulator's conduction edge over the channel's valence edge was 0.68 eV off (root mean square), where 0.5 was allowed and predicting no change gives 0.70. A change of insulator was 0.69 eV off for electrons, against 0.64, and 0.87 for holes, against 0.92. Without silica, both were about twice as far off as predicting no change. Against internal photoemission, the conduction edges of insulators other than silica lay 0.5 eV too low on silicon, on average, and 0.5 eV too high on germanium. Barriers for holes were 0.7 eV too high on average, and Al₂O₃'s and HfO₂'s on silicon 0.9 to 2.3 eV too high. Nine of the alloy channels weren't compared, SiGe among them. The channel's gap, which the barrier for electrons subtracts, is unchecked, as are the density, the permittivity and the bonds.", "properties": {}}, "caveats": ["By our own rule, a cell is partly crystallised if its cations' strongest Bragg peak is over half a perfect crystal's. Glassy ones have 0.15 to 0.4 of it, and some lie between.", "The hybrid's gaps of these glasses can miss those of real films by about 2 eV either way. Silica's is 9.9 eV against a measured 8.9 (Afanas'ev and Stesmans, 2000)."], "quench_ps": 13.8, "partly_crystallised": false, "density_g_cm3": 5.178, "optical_permittivity_zz": 3.629, "gap_ev": {"r2scan": 2.765, "hse06": 3.673, "dielectric_dependent_pbe0": 4.611, "dielectric_dependent_pbe0_with_vibrations": 4.525}, "cations": {"Ba": {"anions_around": 5.25, "median_bond_angstrom": 2.667}, "Zr": {"anions_around": 5.25, "median_bond_angstrom": 2.091}}, "largest_force_left_ev_angstrom": 0.044, "structure_from_learned_potential": {"lattice_angstrom": [[12.367, 0.0, 0.0], [0.0, 12.367, 0.0], [0.0, 0.0, 12.367]], "sites_fractional": [["Ba", 0.5407, 0.609, 0.1326], ["O", 0.5807, 0.6414, 0.4211], ["O", 0.0972, 0.5896, 0.8631], ["Ba", 0.4581, 0.8026, 0.4932], ["O", 0.6601, 0.7903, 0.1048], ["Zr", 0.7804, 0.4436, 0.0875], ["Ba", 0.7369, 0.2304, 0.6734], ["O", 0.7959, 0.3366, 0.9504], ["Ba", 0.6783, 0.9023, 0.6772], ["O", 0.7897, 0.7421, 0.6995], ["O", 0.5192, 0.2193, 0.2354], ["O", 0.2108, 0.6824, 0.1131], ["Ba", 0.764, 0.0637, 0.4193], ["Ba", 0.4226, 0.3587, 0.7667], ["O", 0.7409, 0.5497, 0.2118], ["O", 0.1569, 0.3903, 0.7385], ["O", 0.8523, 0.0195, 0.0382], ["Ba", 0.0605, 0.2981, 0.2804], ["Ba", 0.9886, 0.7324, 0.7337], ["O", 0.6073, 0.9409, 0.4559], ["O", 0.6119, 0.3049, 0.8177], ["Ba", 0.917, 0.1993, 0.0523], ["Ba", 0.1773, 0.0341, 0.3989], ["O", 0.3603, 0.2753, 0.9611], ["Zr", 0.3811, 0.2913, 0.2739], ["O", 0.1423, 0.8592, 0.2885], ["O", 0.9381, 0.4553, 0.1596], ["Ba", 0.2515, 0.102, 0.1075], ["O", 0.6558, 0.2193, 0.4935], ["O", 0.2395, 0.3091, 0.1893], ["O", 0.2856, 0.7131, 0.7518], ["Ba", 0.9655, 0.4261, 0.5577], ["O", 0.4728, 0.7098, 0.9313], ["O", 0.8211, 0.049, 0.6264], ["Ba", 0.2185, 0.1815, 0.8403], ["O", 0.0891, 0.5914, 0.6179], ["O", 0.8128, 0.4858, 0.4354], ["Ba", 0.6483, 0.3632, 0.3428], ["O", 0.3325, 0.9645, 0.5012], ["Ba", 0.4534, 0.1348, 0.5154], ["O", 0.0779, 0.9166, 0.6891], ["O", 0.0642, 0.1048, 0.183], ["O", 0.0553, 0.2336, 0.4811], ["Ba", 0.6896, 0.5946, 0.5979], ["Ba", 0.719, 0.7609, 0.3098], ["O", 0.8302, 0.5476, 0.9513], ["O", 0.3618, 0.8939, 0.1535], ["O", 0.7654, 0.9494, 0.2346], ["Ba", 0.6994, 0.7087, 0.9026], ["Zr", 0.8924, 0.5364, 0.3038], ["O", 0.628, 0.4691, 0.0117], ["Ba", 0.4636, 0.915, 0.9608], ["Zr", 0.2655, 0.7842, 0.2227], ["Ba", 0.298, 0.4518, 0.0473], ["O", 0.317, 0.1835, 0.6625], ["Ba", 0.5005, 0.0138, 0.2684], ["O", 0.0352, 0.4935, 0.3772], ["Zr", 0.2069, 0.5492, 0.7359], ["O", 0.3129, 0.7029, 0.3512], ["O", 0.9241, 0.6919, 0.3036], ["Ba", 0.002, 0.6341, 0.047], ["Ba", 0.0116, 0.1034, 0.6442], ["Zr", 0.7106, 0.9457, 0.0745], ["O", 0.338, 0.5236, 0.8515], ["Ba", 0.1065, 0.6806, 0.428], ["O", 0.5815, 0.5418, 0.781], ["Ba", 0.5731, 0.2463, 0.0347], ["Ba", 0.9097, 0.9697, 0.8558], ["Zr", 0.4391, 0.6478, 0.7894], ["O", 0.9977, 0.1775, 0.8467], ["Ba", 0.2031, 0.7891, 0.9317], ["O", 0.7539, 0.3081, 0.1722], ["O", 0.5167, 0.7541, 0.6888], ["O", 0.3974, 0.3267, 0.4297], ["O", 0.6986, 0.9141, 0.9034], ["O", 0.4342, 0.4449, 0.2219], ["Ba", 0.9743, 0.4049, 0.8492], ["O", 0.3332, 0.5137, 0.6272], ["O", 0.2811, 0.9875, 0.9035], ["O", 0.5808, 0.038, 0.079], ["Ba", 0.4093, 0.537, 0.4267], ["Ba", 0.2753, 0.923, 0.6934], ["Ba", 0.9748, 0.9152, 0.1721], ["O", 0.9996, 0.8213, 0.9663], ["Zr", 0.6952, 0.4363, 0.8532], ["O", 0.803, 0.4307, 0.7236], ["O", 0.3264, 0.1297, 0.3073], ["Ba", 0.2283, 0.3292, 0.553]]}, "structure_after_r2scan": {"lattice_angstrom": [[12.605, 0.148, -0.106], [0.148, 12.318, 0.307], [-0.106, 0.307, 12.181]], "sites_fractional": [["Ba", 0.5378, 0.6109, 0.1339], ["O", 0.5848, 0.6431, 0.4326], ["O", 0.116, 0.5779, 0.8741], ["Ba", 0.4587, 0.7989, 0.5029], ["O", 0.6466, 0.7964, 0.1051], ["Zr", 0.7894, 0.4542, 0.0845], ["Ba", 0.7432, 0.2237, 0.6877], ["O", 0.7988, 0.3513, 0.9468], ["Ba", 0.6709, 0.9077, 0.6822], ["O", 0.7866, 0.7476, 0.7116], ["O", 0.5282, 0.2133, 0.251], ["O", 0.222, 0.6804, 0.1136], ["Ba", 0.7497, 0.0649, 0.4188], ["Ba", 0.413, 0.3262, 0.7726], ["O", 0.7464, 0.5505, 0.2121], ["O", 0.1659, 0.3843, 0.7369], ["O", 0.8438, 0.0262, 0.039], ["Ba", 0.0708, 0.3011, 0.2726], ["Ba", 0.984, 0.732, 0.7477], ["O", 0.5971, 0.9466, 0.4637], ["O", 0.6072, 0.3067, 0.8232], ["Ba", 0.9164, 0.2007, 0.0486], ["Ba", 0.1814, 0.0334, 0.3839], ["O", 0.3422, 0.2686, 0.957], ["Zr", 0.3868, 0.2918, 0.2716], ["O", 0.144, 0.8491, 0.2921], ["O", 0.9413, 0.4523, 0.1662], ["Ba", 0.2609, 0.1095, 0.0956], ["O", 0.6567, 0.2231, 0.5062], ["O", 0.2483, 0.3279, 0.1864], ["O", 0.2817, 0.7053, 0.744], ["Ba", 0.9658, 0.4115, 0.5609], ["O", 0.4463, 0.6921, 0.9492], ["O", 0.8181, 0.0424, 0.6246], ["Ba", 0.1967, 0.1758, 0.8302], ["O", 0.0581, 0.5849, 0.6363], ["O", 0.8184, 0.486, 0.4384], ["Ba", 0.6545, 0.3669, 0.3424], ["O", 0.3359, 0.961, 0.4929], ["Ba", 0.4564, 0.1287, 0.5129], ["O", 0.0815, 0.9127, 0.7121], ["O", 0.071, 0.1091, 0.1744], ["O", 0.0601, 0.2219, 0.4743], ["Ba", 0.7124, 0.5974, 0.5947], ["Ba", 0.7186, 0.7532, 0.3074], ["O", 0.8536, 0.5622, 0.9609], ["O", 0.3571, 0.8976, 0.1526], ["O", 0.7602, 0.9445, 0.2364], ["Ba", 0.7067, 0.7062, 0.9095], ["Zr", 0.8985, 0.5367, 0.306], ["O", 0.6401, 0.489, 0.004], ["Ba", 0.4651, 0.9075, 0.957], ["Zr", 0.268, 0.7834, 0.2225], ["Ba", 0.2955, 0.4635, 0.0277], ["O", 0.3145, 0.1689, 0.6621], ["Ba", 0.4971, 0.0057, 0.2666], ["O", 0.0386, 0.4859, 0.3835], ["Zr", 0.2043, 0.5463, 0.7272], ["O", 0.3327, 0.7031, 0.3502], ["O", 0.9242, 0.692, 0.2948], ["Ba", 0.0216, 0.6308, 0.0609], ["Ba", 0.006, 0.09, 0.6328], ["Zr", 0.7056, 0.9491, 0.0733], ["O", 0.3504, 0.5101, 0.8178], ["Ba", 0.1305, 0.6576, 0.4464], ["O", 0.5846, 0.5629, 0.7732], ["Ba", 0.5881, 0.2517, 0.0529], ["Ba", 0.9049, 0.9702, 0.8588], ["Zr", 0.4365, 0.6538, 0.797], ["O", 0.9806, 0.1832, 0.8258], ["Ba", 0.1991, 0.7976, 0.9255], ["O", 0.7557, 0.3118, 0.1687], ["O", 0.4889, 0.7969, 0.7256], ["O", 0.3914, 0.3224, 0.4292], ["O", 0.7008, 0.9168, 0.9038], ["O", 0.4527, 0.4394, 0.2191], ["Ba", 0.9716, 0.4208, 0.8432], ["O", 0.2707, 0.5319, 0.5719], ["O", 0.2828, 0.9873, 0.9019], ["O", 0.5765, 0.0425, 0.0724], ["Ba", 0.42, 0.5304, 0.4247], ["Ba", 0.2824, 0.9258, 0.6911], ["Ba", 0.973, 0.912, 0.1778], ["O", 0.0016, 0.8234, 0.9816], ["Zr", 0.6853, 0.4375, 0.8474], ["O", 0.7926, 0.4343, 0.7216], ["O", 0.3304, 0.1321, 0.2965], ["Ba", 0.2231, 0.3231, 0.5444]]}, "run_times": ["r²SCAN and HSE06 on the channel's crystal in our DFT code (8 atoms): 279 s on 16 vCPUs (AMD EPYC).", "melt and quench of the insulator on the channel with PET-MAD, 10 runs (221 atoms): 909 to 2,658 s each on 16 vCPUs (AMD EPYC).", "r²SCAN relaxation of the stack in our DFT code, 10 runs (221 atoms): 402 to 1,176 s each on 16 vCPUs (Intel Xeon).", "melt, quench and vibrations of the glass with PET-MAD, on its energy's gradient, 6 runs (88 atoms): 2,381 to 2,729 s each on 4 vCPUs (AMD EPYC).", "r²SCAN relaxation of the glass in our DFT code, 6 runs (88 atoms): 186 to 476 s each on 16 vCPUs (AMD EPYC, Intel Xeon).", "levels of the glass in our DFT code, once with HSE06 and twice with dielectric-dependent PBE0, 6 runs (88 atoms): 244 to 349 s each on 16 vCPUs (AMD EPYC)."]}